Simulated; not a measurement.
{"formula": "CaCoTe2O8", "space_group": "Cmmm", "property": "surface energy and band edges", "of": {"face": "(1 1 1)", "termination": "half a plane of CoO2, with O at 0.66 Å beneath it as cut"}, "method": {"name": "r²SCAN+U (U = 2.3 eV on Co) on a slab", "program": "dft", "known_error": "Magnets with a gap are untested, and on ten faces of other crystals ionisation energies were on average 0.8 eV too low in r²SCAN and 0.4 eV off in HSE06, and up to 1.7 and 1.1 too low. No slab in those tests had a U."}, "notes": ["The slab was started in the crystal's magnetic order, and no other was tried at the face.", "The band edges are the crystal's own, and leave out the face's states in the gap.", "The moments are sizes, for each element's outermost atoms, however deep those lie. Each is within a sphere whose radius is about 0.4 of its atom's shortest bond, so a change in that bond at the face changes the value by that alone.", "The cut leaves half of one plane on each side, and a face that ends in a whole plane can have very different values.", "The cut breaks 7.8 Te–O (1.85 to 2.01 Å), 5.2 Co–O (2.07 to 2.25 Å) and 2.6 Ca–O (2.20 Å) bonds per nm², for the two new faces together.", "The slab is bare and stoichiometric. A learned potential (PET-OMat) chose its cut and starting positions, from which r²SCAN+U relaxed it, with its middle held. A reconstruction may have been missed.", "The values leave out spin–orbit coupling.", "The remaining notes are on the crystal's structure and ground state.", "In our tests on oxides, the gap in r²SCAN with a U missed measured ones by 0.5 eV on average, and was about as often too wide as too narrow.", "r²SCAN+U can choose the wrong magnetic order, or give one to a crystal that really has none."], "caution": "Some of these results are doubtful; see the notes after them.", "values": {"surface_energy_J_per_m2": 1.03, "ionisation_energy_eV": 6.42, "electron_affinity_eV": 5.18, "gap_at_face_eV": 0.47, "empty_surface_states_below_conduction_bottom_eV": 0.76, "tensile_surface_stress_averaged_over_directions_N_per_m": -0.7, "outer_atoms_move_out_from_slab_middle_A": {"O": {"least": -0.18, "greatest": 0.36}, "Co": -0.51}, "moment_within_spheres_of_topmost_atoms_μB": {"Co": 1.25}, "their_moment_within_spheres_in_the_crystal_μB": {"Co": 2.63}}, "structure": {"cell": {"a": 6.622, "b": 7.125, "c": 6.241}, "sites": [["Ca", "2a", 0, 0, 0], ["Co", "2d", 0, 0, 0.5], ["Te", "4l", 0, 0.5, 0.2549], ["O", "4i", 0, 0.3264, 0], ["O", "4j", 0, 0.3153, 0.5], ["O", "8o", 0.2202, 0, 0.2642]], "relaxed_in": "r²SCAN+U (U = 2.3 eV on Co)", "starting_structure": "a calculated one from the Alexandria database", "slab": {"atoms": 120, "thickness_A": 19.1, "surface_cell": {"a": 7.91, "b": 9.73, "gamma": 92.6}}}, "ground_state": {"method": "r²SCAN+U", "program": "dft", "energy_above_hull_meV_per_atom": 109, "magnetic_order": "antiferromagnetic"}, "notes_on_the_results": {"notes": ["Those differ slightly, which adds to the error of any difference between the runs, and can by itself fail a check.", "Relaxing moves O atoms by up to 1.3 Å, so the values are of a face that has rearranged, and may no longer end as it was cut.", "A calculation of the band edges in HSE06 failed, since the slab's spins changed in one of its runs.", "In the slab's middle, the orbitals that have a U started from the crystal's own filling. Near its faces they went on from a thinner slab's, which had started from that too. The free atoms were slightly shaken. Some or all of the outer Co ions ended in another filling than the crystal's. The outer ions' other fillings weren't searched, and one may lie lower.", "Another cut of this face gives 0.96 J/m²."]}, "run_times": {"this_property": ["The learned potential PET-OMat, first guess at the structure, which DFT may not use (24 atoms): 8 s on 4 vCPUs (Intel Xeon).", "The learned potential PET-OMat, screening and relaxations of candidate slabs, 4 runs: from 2.6 min (at most 96 atoms, 1 face) to 6.3 min (at most 200 atoms, 3 faces) on 16 vCPUs, summing to 17 min.", "r²SCAN+U relaxation in a fixed cell, 10 runs (spin-polarised): from 93 s (24 atoms, 48 k-points, 6 steps) to 27 min (120 atoms, 9 k-points, cell with vacuum, 8 steps) on 16 vCPUs, summing to 69 min.", "r²SCAN+U single point, 15 runs (spin-polarised): from 8 s (24 atoms, 56 k-points) to 4.3 min (120 atoms, 8 k-points, cell with vacuum) on 16 vCPUs, summing to 25 min.", "r²SCAN+U single point with band energies, 3 runs (120 atoms, bands at 17 k-points, spin-polarised, cell with vacuum): from 8.7 min (12 k-points) to 12 min (8 k-points) on 16 vCPUs, summing to 30 min.", "r²SCAN+U single point with band energies (24 atoms, 30 k-points, bands at 1 k-point, spin-polarised): 20 s on 4 vCPUs (Intel Xeon).", "HSE06 single point with band energies (24 atoms, 30 k-points, bands at 1 k-point, spin-polarised): 22 s on 16 vCPUs (AMD EPYC).", "HSE06 single point (72 atoms, 2 k-points, spin-polarised, cell with vacuum): 50 min on 16 vCPUs (Intel Xeon).", "HSE06 single point, 2 runs (72 atoms, 6 k-points, spin-polarised, cell with vacuum): 3.4 to 5.7 h each on 32 vCPUs (Intel Xeon).", "r²SCAN+U relaxation in a fixed cell, with its SCF unconverged (72 atoms, 6 k-points, spin-polarised, cell with vacuum): 22 min on 16 vCPUs (Intel Xeon).", "r²SCAN+U relaxation in a fixed cell (72 atoms, 6 k-points, spin-polarised, cell with vacuum, 15 steps): 74 min on 32 vCPUs (AMD EPYC).", "Together these used 387 vCPU-hours.", "These runs were for 4 cuts of its faces together."]}}